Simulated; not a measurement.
{"defect": "interstitial H", "place": "1.8 Å into the amorphous SiO₂ from interface 1, orthorhombic Hf₀.₅Zr₀.₅O₂(100) under amorphous SiO₂", "stack": "orthorhombic Hf₀.₅Zr₀.₅O₂(100) on amorphous SiO₂", "series": ["interstitial H in a stack of orthorhombic Hf₀.₅Zr₀.₅O₂(100) on amorphous SiO₂, by its depth at interface 1, orthorhombic Hf₀.₅Zr₀.₅O₂(100) under amorphous SiO₂"], "model": "The clean cell has 261 atoms and is 11.3 × 11.3 Å in the plane. It repeats 13 Å of orthorhombic Hf₀.₅Zr₀.₅O₂ and 13 Å of amorphous SiO₂, with no vacuum. The periodic stack has 13 Å of orthorhombic Hf₀.₅Zr₀.₅O₂(100), at its own lattice, and 13 Å of amorphous SiO₂, with two abrupt interfaces and no hydrogen. The crystal's longest axis is normal to the interfaces, so it is polarised along them, and not across them. The glass was melted and quenched between the crystal's faces, with springs to keep the crystal whole, on the learned potential NEP89, and then annealed on the learned potential PET-MAD, while a restraint kept the layers from polarising along the normal. This one was chosen from 8 that r²SCAN relaxed, by their energies, gaps, built-in fields and odd coordinations. It was made with Hf, of which Zr then replaced half, in an ordered pattern. r²SCAN aged it by keeping whichever of 252 local disturbances lowered it, and relaxed its atoms and its period. It is one model of many possible local structures.", "method": "Plane-wave PAW DFT in our DFT code, with waves that fade out about a cutoff of 510 eV and end at 561, the one k-point (¼, ¼, ¼) and 0.01 eV of Gaussian smearing. The meta-GGA r²SCAN and the screened hybrid HSE06 each relaxed all the atoms, at a fixed lattice. The learned potential PET-MAD, which knows no charge, relaxed 74 starts near this site and proposed 30 forms. Rough neutral single points, and then the relaxed states' orbitals, suggested which charges could be stable with the Fermi level between about -0.5 and 6.9 eV on HSE06's scale below. No charge past ±4 was tried, nor past ±2 in a cell that differs from the clean one only by an O atom or an added H. r²SCAN relaxed the likeliest forms, and some that were built by rule, with the charge +1, 0 or −1. In each charge that it held, it also relaxed any new form among the lowest two that another learned potential found from those forms and 32 or more distortions. That search had two rounds, whose starts and forms are counted together, repeats included. The second had more and other distortions, and handed up to twice as many forms to r²SCAN. HSE06 relaxed the lowest of them and further starts, with the charge +1, 0 or −1. Each charge's lowest state was then solved again, in every functional, with a free spin and a search for lower electronic states. A charge counts only if it stays at the defect. Its periodic images are removed by this study's own solution of Komsa and Pasquarello's model, with a Gaussian charge and a fitted dipole between layers of calculated permittivity, lined up at the far atoms. As a check, HSE06 relaxed each state again in a cell of twice the area, without that search. A layer's band edges are calculated apart, in the same functional on a k-mesh, and lined up by the potential at its inner atoms. They are the bulk material's, and lack a thin layer's confinement, though a monolayer's are those of the lone sheet. A crystal's have r²SCAN's shift from spin–orbit coupling, which nothing else has, and a glass's lie in the tails of its bands. No energy has vibrations or temperature.", "known_errors": "Against 10 measured levels of dangling bonds at Si and SiC under SiO₂, HSE06 was 0.58 eV off on average (28% of the gap). That failed our check, as it did no better between like cases than predicting no change. On Si its +1/0 levels were on average 0.31 eV too low (28%), and its 0/−1 levels 0.13 eV too high (12%). On SiC those of a C adatom over a second-layer C, which may not be the measured centre, were 2.01 eV too high (62%). Against 46 measured levels of main-group defects in bulk crystals, placed in the middle of such stacks' channels, HSE06 gave a value for 43, and was 0.13 eV off on average (7% of the gap). That missed our marks, but beat predicting no change between like cases. Against 24 measured levels of transition metals placed likewise, HSE06 was 0.18 eV off on average (13% of the gap). That passed our check. Against 9 measured levels in insulators, which are less surely assigned, HSE06 gave a value for 7, and was 0.54 eV off on average (8% of the insulator's calculated gap), mostly too low. That missed our marks, but beat predicting no change between like cases. Against 36 measured valence offsets at insulators, HSE06 was 0.73 eV off on average (36% of their size), mostly too low. That missed our marks, but beat predicting no change between like cases. HSE06's isotropic hyperfine couplings were a median of 22% from 9 measured ones. That missed our marks, but beat predicting no change between like cases. A 4×4 k-mesh moved r²SCAN's formation energies of seven defects by up to 0.03 eV (about 1%) in a stack on Si that is 12 Å wide, and a Si vacancy's by 0.18 eV (about 5%) in one of 11 Å. The search for forms had one round unless the method says two, and it can miss a lower one, above all in a glass. After one round, a harder search put some charge over 0.1 eV lower in r²SCAN in 18 of 70 random defects, by 0.55 eV on average (19% of those formation energies) and up to 1.3. After two, a third round did so in 8 of 50 others, by 0.47 eV on average (23% of those formation energies) and up to 1.0. A state with fewer than two unpaired electrons had our DFT code's light search for lower electronic states, and its standard one lowered none of 180 such states. In 139 defects, VASP's r²SCAN levels on the same structures differed by 0.02 eV on average (0.8% of the first layer's HSE06 gap).", "notes": ["In HSE06's charge 0 the H is no atom or hydride, but still a proton on an anion, and each electron beyond charge +1 lies on the stack's own atoms beside it.", "The defect may have further levels in its own layer's wider gap, since a charge whose orbital lies in the bands of orthorhombic Hf₀.₅Zr₀.₅O₂ can't be kept on it here.", "In charge +1 it lies 0.7 Å into the amorphous SiO₂ from interface 1, orthorhombic Hf₀.₅Zr₀.₅O₂(100) under amorphous SiO₂.", "In charge −1 it lies 0.7 Å into the amorphous SiO₂ from interface 1, orthorhombic Hf₀.₅Zr₀.₅O₂(100) under amorphous SiO₂."], "conventions": "Edges, levels and orbitals count from each functional's own valence edge of orthorhombic Hf₀.₅Zr₀.₅O₂, where that layer comes nearest to the defect. A formation energy has the Fermi level there, and exchanges atoms with H₂ molecules. Atoms keep their numbers in the clean stack. The near atoms' places count from the defect's centre, with z across the layers. Each is at its periodic image nearest that, so a bond may cross the cell's edge. An IAO charge is an atom's charge in our DFT code's intrinsic atomic orbitals. A distortion includes any shift of whole layers against each other, which so small a cell can exaggerate.", "band_edges_eV": {"HSE06": {"orthorhombic Hf₀.₅Zr₀.₅O₂": {"valence": 0.0, "conduction": 5.57}, "amorphous SiO₂": {"valence": -0.52, "conduction": 6.95}}, "HISS": {"orthorhombic Hf₀.₅Zr₀.₅O₂": {"valence": 0.0, "conduction": 6.44}, "amorphous SiO₂": {"valence": -0.56, "conduction": 7.98}}, "TASK": {"orthorhombic Hf₀.₅Zr₀.₅O₂": {"valence": 0.0, "conduction": 5.2}, "amorphous SiO₂": {"valence": -0.51, "conduction": 7.98}}, "r²SCAN": {"orthorhombic Hf₀.₅Zr₀.₅O₂": {"valence": 0.0, "conduction": 4.45}, "amorphous SiO₂": {"valence": -0.43, "conduction": 5.94}}, "G₀W₀ from HSE06, in the bulk crystal, on HSE06's scale, with no like correction to the defect's levels": {"known_error": "G₀W₀'s edges aren't shown to be better than the hybrids'. It has no vertex terms or vibrations, its gap of Si is 1.41 eV, or 26% over the 1.12 measured at room temperature, and a start from r²SCAN made seven crystals' gaps 6 to 15% narrower.", "orthorhombic Hf₀.₅Zr₀.₅O₂": {"valence": -0.77, "conduction": 5.62}}}, "lowest held charges as the Fermi level rises through the gap of orthorhombic Hf₀.₅Zr₀.₅O₂": {"HSE06": ["+1", "−1"], "HISS": ["+1", "−1"], "TASK": ["+1", "−1"], "r²SCAN": ["+1", "−1"]}, "charge_transition_levels": [{"charges": "+1/0", "eV": {"HSE06": 5.51, "HISS": 6.29, "TASK": 5.05, "r²SCAN": 4.67}, "against orthorhombic Hf₀.₅Zr₀.₅O₂": {"in the gap": ["HSE06", "HISS", "TASK"], "over the conduction edge": ["r²SCAN"]}, "in_HSE06": {"both_charges_can_be_the_lowest": false, "mass_weighted_distortion_angstrom_root_u": 8.3, "note": "The two charges differ in their bonds, so the distortion and any relaxation energy include that rebonding, which may have a barrier.", "from the edges of orthorhombic Hf₀.₅Zr₀.₅O₂, eV": {"over_valence": 5.51, "under_conduction": 0.06}, "from the edges of amorphous SiO₂, eV": {"over_valence": 6.03, "under_conduction": 1.44}, "at the fixed atoms of charge 0": {"vertical_level_eV": 3.02, "relaxation_energy_eV": 2.49}, "eV in a cell of twice the area": 5.52}}, {"charges": "+1/−1", "eV": {"HSE06": 4.09, "HISS": 4.8, "TASK": 3.44, "r²SCAN": 3.22}, "against orthorhombic Hf₀.₅Zr₀.₅O₂": {"in the gap": ["HSE06", "HISS", "TASK", "r²SCAN"]}, "in_HSE06": {"both_charges_can_be_the_lowest": true, "mass_weighted_distortion_angstrom_root_u": 7.8, "note": "The two charges differ in their bonds, so the distortion and any relaxation energy include that rebonding, which may have a barrier.", "from the edges of orthorhombic Hf₀.₅Zr₀.₅O₂, eV": {"over_valence": 4.09, "under_conduction": 1.48}, "from the edges of amorphous SiO₂, eV": {"over_valence": 4.61, "under_conduction": 2.86}, "eV in a cell of twice the area": 4.09}}, {"charges": "0/−1", "eV": {"HSE06": 2.67, "HISS": 3.31, "TASK": 1.83, "r²SCAN": 1.76}, "against orthorhombic Hf₀.₅Zr₀.₅O₂": {"in the gap": ["HSE06", "HISS", "TASK", "r²SCAN"]}, "in_HSE06": {"both_charges_can_be_the_lowest": false, "mass_weighted_distortion_angstrom_root_u": 9.6, "note": "The two charges differ in their bonds, so the distortion and any relaxation energy include that rebonding, which may have a barrier.", "from the edges of orthorhombic Hf₀.₅Zr₀.₅O₂, eV": {"over_valence": 2.67, "under_conduction": 2.89}, "from the edges of amorphous SiO₂, eV": {"over_valence": 3.19, "under_conduction": 4.28}, "at the fixed atoms of charge 0": {"vertical_level_eV": 5.78, "relaxation_energy_eV": 3.1}, "eV in a cell of twice the area": 2.66}}], "U = E(q+1) + E(q−1) − 2E(q), in eV, by q": {"0": {"HSE06": -2.84, "HISS": -2.98, "TASK": -3.23, "r²SCAN": -2.91}}, "charge_states": [{"charge": "+1", "formation_energy_eV": {"HSE06": -3.84, "HISS": -4.59, "r²SCAN": -2.98}, "in_HSE06": {"net_spin_moment_mu_B": 0, "atoms": [{"atom": "H262", "bonds_angstrom": {"O243": 0.966}, "iao_charge": 0.41}], "new_bonds_angstrom": {"O243–H262": 0.97}, "largest_move_of_a_host_atom_angstrom": {"within 5 Å": 0.14, "beyond": 0.12}, "included_correction_for_periodic_images_eV": 0.05, "near_atoms_angstrom": {"O241": [1.01, 0.4, -1.55], "O145": [-1.89, -0.01, -1.2], "O240": [-1.37, -0.29, 1.75], "Si165": [1.38, 1.75, -0.64], "O239": [0.06, 2.63, -0.18], "Hf48": [-0.53, -0.37, -2.66], "O197": [-0.33, -2.17, -1.67], "O211": [1.05, -0.37, 2.54], "O213": [2.26, 1.57, 0.7], "Si172": [-0.4, 0.14, 2.97], "Si166": [-2.33, -1.61, 1.59], "O193": [-1.66, -2.76, 0.61], "Si154": [-3.26, 0.08, -0.39], "Si175": [-1.64, -2.91, -1.01], "O141": [-3.56, -1.08, 0.69], "O190": [2.34, 2.39, -1.8], "H262": [1.95, -3.73, -1.12], "O243": [1.97, -3.58, -2.07]}}, "change of HSE06's formation energy in a cell of twice the area, eV": 0.0, "higher_forms_without_the_electronic_search": {"r²SCAN": [{"eV_higher": 0.51, "net_spin_moment_mu_B": 0, "new_bonds_angstrom": {"O197–H262": 0.97}}, {"eV_higher": 0.9, "net_spin_moment_mu_B": 0, "new_bonds_angstrom": {"O241–H262": 0.97}, "broken_bonds_angstrom": {"Zr41–O241": 2.88}}, {"eV_higher": 1.39, "net_spin_moment_mu_B": 0, "new_bonds_angstrom": {"O213–H262": 0.99}}, {"eV_higher": 1.49, "net_spin_moment_mu_B": 0, "new_bonds_angstrom": {"O210–H262": 0.97}}]}}, {"charge": "0", "formation_energy_eV": {"HSE06": 1.67, "HISS": 1.7, "r²SCAN": 1.69}, "in_HSE06": {"net_spin_moment_mu_B": 1, "atoms": [{"atom": "H262", "bonds_angstrom": {"O241": 0.971}, "iao_charge": 0.41}, {"atom": "Hf48", "bonds_angstrom": {"O128": 2.067, "O197": 2.067, "O145": 2.118, "O118": 2.188, "O107": 2.271, "O241": 2.44}, "iao_charge": 1.44, "iao_charge_in_the_clean_stack": 1.65}, {"atom": "Zr41", "bonds_angstrom": {"O121": 2.083, "O120": 2.104, "O214": 2.111, "O92": 2.14, "O190": 2.142, "O107": 2.166}, "iao_charge": 1.47, "iao_charge_in_the_clean_stack": 1.62}, {"atom": "O241", "bonds_angstrom": {"H262": 0.971, "Si165": 1.663, "Hf48": 2.44}, "bond_angles_degrees": [101.9, 115.1, 126.1], "iao_charge": -0.8, "iao_charge_in_the_clean_stack": -0.84}], "new_bonds_angstrom": {"O241–H262": 0.97}, "broken_bonds_angstrom": {"Zr41–O241": 3.31}, "largest_move_of_a_host_atom_angstrom": {"within 5 Å": 0.98, "beyond": 0.31}, "hirshfeld_spins": {"Hf48": 0.42, "Zr41": 0.32}, "hyperfine_couplings_MHz": [{"atom": "Hf48", "isotope": "Hf-177", "isotropic": 325.9, "principal_values": [311.3, 328.3, 338.1]}, {"atom": "Zr41", "isotope": "Zr-91", "isotropic": -90.8, "principal_values": [-118.5, -83.5, -70.3]}, {"atom": "O241", "isotope": "O-17", "isotropic": -60.5, "principal_values": [-65.0, -58.3, -58.0]}, {"atom": "O107", "isotope": "O-17", "isotropic": -20.2, "principal_values": [-31.3, -14.9, -14.4]}], "localised_orbitals": [{"eV": 3.46, "spin": "up", "filling": 1.0, "share_on_the_near_atoms": 0.49, "largest_shares": {"Hf48": 0.35, "Zr41": 0.26, "O107": 0.09, "O241": 0.07}}, {"eV": 5.62, "spin": "down", "filling": 0.0, "share_on_the_near_atoms": 0.35, "largest_shares": {"Hf48": 0.26, "Zr41": 0.25, "O107": 0.06, "O241": 0.04}}], "included_correction_for_periodic_images_eV": 0.0, "near_atoms_angstrom": {"H262": [0.0, 0.0, 0.0], "O241": [0.62, 0.33, -0.67], "O240": [-1.27, -0.28, 1.74], "Si165": [1.26, 1.83, -0.35], "O145": [-1.91, -0.01, -1.25], "O197": [-0.34, -2.13, -1.68], "Hf48": [-0.46, -0.36, -2.75], "O239": [-0.01, 2.83, -0.01], "O211": [1.13, -0.35, 2.58], "O213": [2.23, 1.8, 0.92], "Si172": [-0.33, 0.15, 3.01], "Si166": [-2.28, -1.57, 1.57], "O193": [-1.63, -2.72, 0.6], "Si154": [-3.27, 0.09, -0.44], "O190": [2.11, 2.13, -1.71], "Si175": [-1.64, -2.88, -1.03], "O141": [-3.53, -1.04, 0.7], "O128": [-1.75, 0.88, -3.78], "Zr41": [2.58, 0.78, -3.3], "O107": [0.86, 0.23, -4.5], "O118": [-0.24, -2.0, -4.18], "O121": [2.73, -1.27, -3.68], "O214": [4.42, 0.53, -2.3], "O120": [1.96, 2.5, -4.35], "O92": [3.86, 0.88, -5.02]}}, "change of HSE06's formation energy in a cell of twice the area, eV": 0.01, "higher_forms_without_the_electronic_search": {"r²SCAN": [{"eV_higher": 0.5, "net_spin_moment_mu_B": 1, "new_bonds_angstrom": {"Hf46–H262": 2.35}}]}}, {"charge": "−1", "formation_energy_eV": {"HSE06": 4.34, "HISS": 5.01, "r²SCAN": 3.46}, "in_HSE06": {"net_spin_moment_mu_B": 0, "atoms": [{"atom": "H262", "bonds_angstrom": {"Si169": 1.479}, "iao_charge": -0.17}, {"atom": "Si169", "bonds_angstrom": {"H262": 1.479, "O254": 1.591, "O233": 1.619, "O214": 1.623}, "bond_angles_degrees": [104.9, 107.0, 107.2, 107.3, 111.2, 118.3], "iao_charge": 1.5, "iao_charge_in_the_clean_stack": 1.77}, {"atom": "O242", "bonds_angstrom": {"Si154": 1.646, "Zr44": 2.169, "Hf50": 2.276}, "bond_angles_degrees": [108.1, 121.2, 125.4], "iao_charge": -0.88, "iao_charge_in_the_clean_stack": -0.88}], "new_bonds_angstrom": {"Si169–H262": 1.48}, "broken_bonds_angstrom": {"Si169–O242": 2.74}, "largest_move_of_a_host_atom_angstrom": {"within 5 Å": 0.8, "beyond": 0.21}, "included_correction_for_periodic_images_eV": 0.05, "near_atoms_angstrom": {"O241": [1.02, 0.39, -1.58], "O145": [-1.79, -0.01, -1.17], "O240": [-1.32, -0.3, 1.75], "Si165": [1.38, 1.73, -0.66], "O239": [0.07, 2.6, -0.17], "Hf48": [-0.54, -0.4, -2.67], "O197": [-0.33, -2.19, -1.68], "O211": [1.11, -0.41, 2.56], "O213": [2.28, 1.55, 0.68], "Si172": [-0.36, 0.1, 2.97], "Si166": [-2.31, -1.58, 1.53], "O193": [-1.64, -2.76, 0.61], "Si154": [-3.27, 0.06, -0.54], "H262": [2.98, -1.24, -1.12], "Si175": [-1.63, -2.93, -1.02], "O141": [-3.53, -1.08, 0.61], "O190": [2.34, 2.38, -1.81], "Si169": [4.38, -0.81, -1.31], "O242": [-4.32, -0.12, -1.79], "O214": [4.35, 0.52, -2.25], "O254": [5.04, -0.69, 0.13], "Zr44": [-4.34, -1.79, -3.18], "O233": [5.07, -1.99, -2.18], "Hf50": [-5.22, 1.69, -2.84]}}, "change of HSE06's formation energy in a cell of twice the area, eV": 0.0, "higher_forms_without_the_electronic_search": {"r²SCAN": [{"eV_higher": 0.26, "net_spin_moment_mu_B": 0, "new_bonds_angstrom": {"Si165–H262": 1.45}, "broken_bonds_angstrom": {"Si165–O241": 2.81}}, {"eV_higher": 1.1, "net_spin_moment_mu_B": 0, "new_bonds_angstrom": {"Hf46–O254": 2.32, "Si162–Si169": 2.35, "O254–H262": 0.96}, "broken_bonds_angstrom": {"Si162–O254": 2.9, "Si169–O242": 2.48}}, {"eV_higher": 1.88, "net_spin_moment_mu_B": 0, "new_bonds_angstrom": {"Si181–H262": 1.48}}, {"eV_higher": 2.49, "net_spin_moment_mu_B": 0, "new_bonds_angstrom": {"O241–H262": 0.98}, "broken_bonds_angstrom": {"Zr41–O241": 3.32}}]}}], "agreement_of_the_functionals": {"formation_energies_of_one_sign": "3 of 3"}, "run_times": ["r²SCAN relaxation in our DFT code, 25 runs (261 to 262 atoms): 148 to 1,679 s each on 16 vCPUs (AMD EPYC, Intel Xeon, Intel Xeon Platinum 8488C).", "search of the defect's forms with the learned potential PET-MAD, 2 runs (262 atoms): 427 to 527 s each on 16 vCPUs (AMD EPYC, Intel Xeon).", "r²SCAN single point with a search for lower states in our DFT code, 4 runs (261 to 262 atoms): 239 to 532 s each on 16 vCPUs (AMD EPYC, Intel Xeon).", "r²SCAN rough single points on the proposed forms in our DFT code, 8 runs (262 atoms): 131 to 327 s each on 16 vCPUs (AMD EPYC, Intel Xeon, Intel Xeon 6975P-C).", "relaxations with a learned potential, and not DFT, 6 runs (262 atoms): 8 to 19 s each on one shared H100.", "r²SCAN relaxation in our DFT code, 4 runs (262 atoms): 18 to 24 s each on one H100.", "HSE06 relaxation in our DFT code (261 atoms): 552 s on 16 vCPUs (AMD EPYC).", "HSE06 single point with a search for lower states in our DFT code (261 atoms): 51 s on one H200.", "HSE06 relaxation in our DFT code, 6 runs (262 to 523 atoms): 23 to 139 s each on one H100.", "HSE06 single point with a search for lower states in our DFT code, 4 runs (262 atoms): 51 to 66 s each on one H100.", "HISS single point with a search for lower states in our DFT code, 4 runs (261 to 262 atoms): 71 to 105 s each on one H100.", "TASK single point with a search for lower states in our DFT code, 3 runs (261 to 262 atoms): 261 to 508 s each on 16 vCPUs (AMD EPYC, Intel Xeon 6975P-C).", "TASK single point with a search for lower states in our DFT code (262 atoms): 17 s on one H100.", "HSE06 single point with a search for lower states in our DFT code (262 atoms): 5,600 s on 32 vCPUs (AMD EPYC).", "HSE06 relaxation in our DFT code (522 atoms): 51 s on one H200."]}